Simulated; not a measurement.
{"formula": "La2PtAu2", "space_group": "C2/m", "property": "plasma frequency and Fermi velocity", "method": {"name": "r²SCAN", "program": "The DFT code and BoltzTraP2 26.3.1", "known_error": "In our tests on 28 metals, its plasma frequencies missed the measured ones by 13% in the median and were mostly too high, most of all in the magnets Fe and FeSn, at 1.7 and 2.6 times the measured."}, "notes": ["BoltzTraP2 interpolated the bands from 2017 irreducible k-points. The sums over the Fermi surface are at 300 K, without spin–orbit coupling. The plasma frequency is Drude's, unscreened. All electrons are taken to have one mean free path λ, which isn't calculated. Correlations that make electrons heavier are left out."], "structure": {"cell": {"a": 11.166, "b": 4.144, "c": 11.896, "beta": 113.01}, "sites": [["La", "4i", 0.0368, 0, 0.3498], ["La", "4i", 0.1873, 0, 0.1151], ["Pt", "4i", 0.294, 0, 0.6979], ["Au", "4i", 0.3647, 0, 0.4312], ["Au", "4i", 0.4589, 0, 0.108]], "relaxed_in": "r²SCAN", "starting_structure": "a calculated one from the Alexandria database"}, "values": {"plasma_frequency_eV": 3.08, "rms_fermi_velocity_1e5_m_per_s": 4.14, "resistivity_times_mean_free_path_1e-16_ohm_m2": 23.2, "lowest_plasma_frequency_eV": 2.56, "highest_plasma_frequency_eV": 3.63, "resistivity_times_mean_free_path_along_best_axis_1e-16_ohm_m2": 16.7, "resistivity_times_mean_free_path_along_worst_axis_1e-16_ohm_m2": 33.6}, "ground_state": {"method": "r²SCAN", "program": "dft", "energy_above_hull_meV_per_atom": 28, "magnetic_order": "none"}, "notes_on_the_results": {"notes": ["The plasma frequency is 3.63 eV along b, 2.94 at 4° from the normal to the ab plane and 2.56 at 4° from a, with a root mean square of 3.08. On their own k-mesh, these sums have 0.54 states per eV and atom at the Fermi level.", "The resistivity times λ is 16.7 × 10⁻¹⁶ Ω m² along b, 25.3 at 6° from [101] and 33.6 at 10° from [10−1], with a harmonic mean of 23.2."]}, "run_times": {"this_property": ["r²SCAN single point with band energies, 8 runs (10 atoms, 180 k-points): from 25 s (bands at 82 k-points) to 83 s (bands at 1,008 k-points) on 16 vCPUs, summing to 6.1 min.", "BoltzTraP2, band interpolation and Boltzmann transport, 4 runs (10 atoms, 7 bands): from 4 s (82 irreducible k-points) to 20 s (2,017 irreducible k-points) on 4 vCPUs (AMD EPYC), summing to 35 s.", "Together these used 1.7 vCPU-hours."]}}